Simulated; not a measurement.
{"formula": "Y2Rh4Sn3", "space_group": "Cmce", "property": "plasma frequency and Fermi velocity", "method": {"name": "r²SCAN", "program": "The DFT code and BoltzTraP2 26.3.1", "known_error": "In our tests on 28 metals, its plasma frequencies missed the measured ones by 13% in the median and were mostly too high, most of all in the magnets Fe and FeSn, at 1.7 and 2.6 times the measured."}, "notes": ["BoltzTraP2 interpolated the bands from 1928 irreducible k-points. The sums over the Fermi surface are at 300 K, without spin–orbit coupling. The plasma frequency is Drude's, unscreened. All electrons are taken to have one mean free path λ, which isn't calculated. Correlations that make electrons heavier are left out."], "values": {"plasma_frequency_eV": 2.94, "rms_fermi_velocity_1e5_m_per_s": 3.32, "resistivity_times_mean_free_path_1e-16_ohm_m2": 20.1, "lowest_plasma_frequency_eV": 2.42, "highest_plasma_frequency_eV": 3.57, "resistivity_times_mean_free_path_along_best_axis_1e-16_ohm_m2": 14.3, "resistivity_times_mean_free_path_along_worst_axis_1e-16_ohm_m2": 29.2}, "structure": {"cell": {"a": 5.944, "b": 16.008, "c": 7.366}, "sites": [["Y", "8f", 0, 0.1029, 0.4208], ["Rh", "8e", 0.25, 0.4298, 0.25], ["Rh", "8f", 0, 0.171, 0.0233], ["Sn", "4a", 0, 0, 0], ["Sn", "8e", 0.25, 0.2641, 0.25]], "relaxed_in": "r²SCAN", "starting_structure": "a calculated one from the Alexandria database"}, "ground_state": {"method": "r²SCAN", "program": "dft", "energy_above_hull_meV_per_atom": 40, "magnetic_order": "none"}, "notes_on_the_results": {"notes": ["The plasma frequency is 3.57 eV along b, 2.70 along c and 2.42 along a, with a root mean square of 2.94. On their own k-mesh, these sums have 0.58 states per eV and atom at the Fermi level.", "The resistivity times λ is 14.3 × 10⁻¹⁶ Ω m² along b, 22.2 along c and 29.2 along a, with a harmonic mean of 20.1."]}, "run_times": {"this_property": ["r²SCAN single point with band energies, 11 runs (18 atoms, 144 k-points): from 15 s (bands at 50 k-points) to 72 s (bands at 320 k-points) on 16 vCPUs, summing to 9.5 min.", "BoltzTraP2, band interpolation and Boltzmann transport, 5 runs (18 atoms, 7 bands): from 3 s (50 irreducible k-points) to 24 s (1,928 irreducible k-points) on 4 vCPUs (AMD EPYC), summing to 38 s.", "Together these used 2.6 vCPU-hours."]}}